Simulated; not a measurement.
{"material": "amorphous SiO₂/largely crystalline HfO₂ with an oxide layer of Eu, at 3.6×10¹⁴ cations/cm²", "family": "thinner and thicker dipole layers between amorphous silica and largely crystalline hafnia", "design": {"dopant": "Eu", "codopant": null, "share": 50, "cations": 4}, "added_cations_1e14_per_cm2": {"Eu": 3.63}, "method": "Learned potentials made this structure. NEP89 quenched the two films, and PET-MAD relaxed them, and then, with every mass set to 25 u, melted the middle of the stack at 5000 K, held it at 3200 K for 4.5 ps, cooled it to 1400 K in 9 ps and then to 100 K, and relaxed it. r²SCAN in VASP at 420 eV (PAW, Γ point, dipole correction) then relaxed it for up to 12 steps, towards 0.12 eV/Å. Atoms tagged 0 stayed where the potentials put them, and those tagged 2 moved as one body. A threshold shift is the vacuum step of a blank, which is the same stack with a layer of HfO₂, less this stack's. The learned potential is poor for open 4f shells, so it melted Y in place of Eu, and only the DFT relaxation tells the two apart. There Eu is trivalent, with its 4f electrons held in the core, so their levels are left out of the gap. Our DFT code has no PAW file of Eu, Gd or Yb with 4f in the core, so VASP calculated these cells. The undoped ones are our DFT code's. The blank's layer has as many cations as this one. What HSE06 adds to the blank is taken from a blank with eight. No cell was tested for whether bonds still join the silica to the hafnia.", "check_against_measurements": "At this dose the method failed its check. With La, Al and Y, mean shifts from the blank were 0.165 V off, where predicting no shift gives 0.166, though the three came out in the measured order. From the stack with no layer, which wasn't the check's zero, they were 0.05 V off. The measured values were interpolated or scaled from other doses, and the other elements and quantities are unchecked at this one. No measured shift was compared for Eu.", "limits": "There is no silicon channel, gate metal or fixed charge, and the layer was put at the interface by hand. The potentials have no explicit long-range electrostatics. PET-MAD's energies favour large dipoles more than r²SCAN's do, so it probably exaggerates differences between layers. The slab's free faces can set its gap. The melt's height is fixed by an assumed volume for each oxide, which the added thickness mostly repeats.", "note": "This is one small glass. Its step scatters from glass to glass by 0.6 to 1.2 V, depending on the layer, so only the mean of many is a prediction. A state's shares are of its weight inside VASP's PAW spheres, and another division would give other shares.", "zero_of_the_shifts": "The blank only adds HfO₂ to HfO₂, which should shift nothing, yet its vacuum step lies 0.21 ± 0.05 V from that of the stack with no layer, for an unknown cause. So the zero of these shifts is unsure by about that much, and those from the blank were mostly more negative than the measured ones.", "threshold_shift_of_all_cells_V": {"mean": -0.26, "standard_error": 0.078, "cells": 127, "mean_from_the_stack_with_no_layer": -0.049}, "r2SCAN": {"vacuum_step_hafnia_less_silica_eV": -1.128, "slab_gap_eV": 4.425, "highest_filled_state_shares": {"Si": 0.0, "O": 0.94, "Hf": 0.06, "Eu": 0.0}, "lowest_empty_state_shares": {"Si": 0.0, "O": 0.19, "Hf": 0.71, "Eu": 0.1}, "threshold_shift_V": -0.616, "largest_force_left_eV_per_angstrom": 0.105, "dopants": {"Eu": {"effective_coordination_number": 4.55, "oxygen_bond_angstrom": 2.288, "share_of_its_oxygens_on_Si": 0.56, "share_of_its_oxygens_on_Hf": 0.67}}, "Si_O_Si_bridges": 40, "oxygens_on_one_Si": 16, "O_O_bonds": 0}, "structure_from_the_learned_potentials": {"cell_angstrom": [10.5, 10.5, 28.0], "elements": "Si O O O O O O Si O Si O O Si O Si Si O O O O O O O Si O Si Si Si O Si O O Si O Si O O O Si Si O O O O O O Si Si O O O O O O Si Si O O O O O Si Si O O O O Si O Si O Si O Hf Hf O Hf Hf Hf O O Hf Hf O O Hf Hf O Hf O O O O O O O Hf O Hf Hf O O O Hf O O O O O O Hf O O Hf O O O Hf O O O Hf O O O Hf O Hf O O O O O O O Hf Hf O Hf Hf O O O O Eu O O O Eu Eu O O O Eu", "tags": "0001010101010001011001101010100111000001011010011110001100101100101111101222212122212212112121222111122122112211111112222221122111212121122121111111111111", "positions_angstrom": [[4.192, 7.309, 6.297], [10.113, 2.678, 6.973], [5.676, 0.878, 5.175], [4.103, 4.671, 12.072], [7.445, 2.252, 6.68], [4.164, 7.375, 12.147], [2.158, 2.069, 6.452], [4.495, 8.852, 11.556], [2.629, 6.923, 6.069], [0.296, 0.417, 13.481], [1.363, 6.406, 8.398], [2.265, 6.152, 10.835], [7.486, 5.762, 8.631], [6.693, 7.176, 8.518], [5.198, 10.013, 5.994], [7.876, 0.382, 9.73], [8.448, 8.192, 6.43], [7.806, 5.316, 10.166], [0.636, 9.9, 12.252], [10.499, 6.681, 6.03], [5.989, 3.708, 5.307], [2.628, 2.764, 11.087], [1.211, 8.494, 10.106], [3.377, 1.341, 7.247], [3.157, 9.803, 11.379], [1.363, 6.176, 6.77], [4.346, 7.95, 17.984], [5.959, 2.256, 6.057], [3.086, 7.086, 18.439], [1.162, 3.162, 7.133], [6.44, 9.789, 7.015], [9.241, 4.27, 12.226], [1.098, 6.846, 9.942], [8.273, 10.394, 11.245], [8.837, 1.728, 7.278], [5.156, 6.067, 5.938], [8.263, 9.516, 8.834], [6.666, 4.734, 7.677], [5.213, 7.354, 9.135], [8.788, 2.955, 13.121], [4.788, 8.552, 5.391], [7.461, 2.332, 12.514], [4.761, 6.04, 9.96], [4.737, 2.256, 7.157], [6.343, 0.891, 9.903], [1.644, 3.34, 8.689], [6.424, 5.077, 6.083], [8.742, 10.126, 15.459], [9.72, 9.868, 14.171], [4.005, 2.302, 13.288], [2.025, 4.125, 13.538], [8.926, 6.031, 7.948], [8.643, 1.626, 8.885], [3.774, 10.405, 6.663], [3.099, 3.454, 12.536], [8.915, 5.633, 11.351], [4.245, 7.67, 7.895], [7.83, 5.786, 5.583], [5.15, 8.636, 10.095], [1.404, 4.589, 6.447], [6.267, 4.112, 16.773], [1.55, 9.871, 10.922], [8.938, 6.659, 6.437], [8.978, 0.225, 6.665], [5.693, 9.549, 12.417], [2.813, 1.052, 8.744], [10.221, 6.273, 10.595], [2.011, 2.073, 9.737], [1.086, 0.832, 10.314], [3.806, 6.037, 11.278], [8.325, 6.71, 12.42], [8.029, 9.513, 7.223], [4.383, 1.393, 18.788], [9.515, 1.509, 22.398], [4.267, 9.342, 21.297], [0.768, 7.903, 22.822], [6.016, 1.507, 22.399], [1.514, 5.614, 14.869], [9.515, 6.758, 22.397], [4.168, 8.273, 16.379], [2.517, 8.225, 21.005], [7.764, 9.345, 21.301], [2.516, 6.755, 22.394], [1.136, 8.502, 16.531], [0.762, 5.462, 22.764], [0.766, 4.091, 21.296], [9.396, 5.075, 18.508], [7.761, 5.465, 22.771], [2.661, 0.452, 18.631], [7.96, 6.049, 17.158], [7.767, 2.657, 22.824], [1.611, 5.398, 16.89], [6.016, 2.977, 21.009], [7.389, 1.669, 18.265], [7.767, 7.906, 22.825], [4.265, 7.903, 22.823], [7.764, 4.095, 21.299], [10.156, 5.939, 14.746], [2.462, 9.126, 15.221], [3.787, 1.569, 15.308], [9.027, 0.93, 16.34], [2.516, 2.975, 21.004], [4.264, 2.654, 22.823], [5.745, 9.175, 15.217], [7.761, 0.216, 22.773], [9.504, 0.256, 20.814], [4.181, 4.306, 18.963], [4.342, 9.292, 18.976], [0.768, 2.653, 22.822], [2.511, 0.251, 20.812], [2.38, 3.875, 18.027], [7.706, 9.415, 19.222], [4.141, 10.085, 14.45], [6.044, 0.306, 18.69], [5.764, 7.104, 18.18], [2.288, 7.336, 14.356], [2.948, 0.195, 16.672], [0.766, 9.341, 21.296], [9.514, 8.23, 21.009], [6.011, 0.254, 20.813], [0.762, 0.212, 22.766], [4.266, 4.092, 21.296], [2.512, 5.501, 20.812], [9.761, 7.124, 18.49], [8.837, 8.759, 16.302], [6.016, 6.755, 22.398], [6.01, 5.504, 20.811], [5.968, 5.071, 18.46], [7.672, 4.391, 19.257], [6.742, 7.619, 14.547], [4.266, 0.212, 22.768], [1.085, 9.475, 19.086], [6.017, 8.228, 21.01], [3.018, 3.073, 16.332], [9.503, 5.505, 20.812], [7.427, 2.577, 16.364], [7.851, 8.009, 17.794], [9.515, 2.979, 21.009], [2.516, 1.506, 22.396], [1.177, 7.668, 18.207], [4.265, 5.461, 22.768], [7.37, 10.257, 14.565], [6.389, 9.478, 17.1], [9.217, 3.373, 17.407], [9.66, 1.509, 18.506], [0.68, 4.362, 19.159], [5.689, 1.548, 15.847], [1.608, 0.439, 14.419], [7.923, 8.883, 12.694], [5.842, 1.255, 11.894], [1.397, 1.968, 18.424], [10.043, 1.854, 13.238], [8.296, 3.5, 14.63], [8.103, 5.841, 14.85]]}, "structure_after_r2SCAN": {"cell_angstrom": [10.5, 10.5, 28.0], "elements": "Si O O O O O O Si O Si O O Si O Si Si O O O O O O O Si O Si Si Si O Si O O Si O Si O O O Si Si O O O O O O Si Si O O O O O O Si Si O O O O O Si Si O O O O Si O Si O Si O Hf Hf O Hf Hf Hf O O Hf Hf O O Hf Hf O Hf O O O O O O O Hf O Hf Hf O O O Hf O O O O O O Hf O O Hf O O O Hf O O O Hf O O O Hf O Hf O O O O O O O Hf Hf O Hf Hf O O O O Eu O O O Eu Eu O O O Eu", "tags": "0001010101010001011001101010100111000001011010011110001100101100101111101222212122212212112121222111122122112211111112222221122111212121122121111111111111", "positions_angstrom": [[4.192, 7.309, 6.297], [10.113, 2.678, 6.973], [5.676, 0.878, 5.175], [3.997, 4.769, 12.105], [7.445, 2.252, 6.68], [4.094, 7.47, 12.143], [2.158, 2.069, 6.452], [4.444, 8.923, 11.506], [2.629, 6.923, 6.069], [0.16, 0.537, 13.328], [1.363, 6.406, 8.398], [2.208, 6.236, 10.824], [7.486, 5.762, 8.631], [6.693, 7.176, 8.518], [5.198, 10.013, 5.994], [7.868, 0.393, 9.709], [8.448, 8.192, 6.43], [7.777, 5.269, 10.133], [0.618, 9.913, 12.216], [10.499, 6.681, 6.03], [5.989, 3.708, 5.307], [2.642, 2.801, 11.026], [1.146, 8.546, 10.024], [3.377, 1.341, 7.247], [3.112, 9.855, 11.252], [1.363, 6.176, 6.77], [4.008, 8.105, 17.655], [5.959, 2.256, 6.057], [2.705, 7.298, 18.09], [1.162, 3.162, 7.133], [6.44, 9.789, 7.015], [9.246, 4.317, 12.126], [1.046, 6.9, 9.913], [8.338, 10.463, 11.196], [8.837, 1.728, 7.278], [5.156, 6.067, 5.938], [8.263, 9.516, 8.834], [6.666, 4.734, 7.677], [5.213, 7.354, 9.135], [8.626, 2.998, 12.886], [4.788, 8.552, 5.391], [7.34, 2.483, 12.105], [4.73, 6.071, 9.99], [4.737, 2.256, 7.157], [6.306, 0.824, 9.813], [1.644, 3.34, 8.689], [6.424, 5.077, 6.083], [8.548, 10.274, 15.289], [9.602, 10.007, 14.064], [3.82, 2.442, 13.264], [1.746, 4.228, 13.334], [8.926, 6.031, 7.948], [8.643, 1.626, 8.885], [3.774, 10.405, 6.663], [2.939, 3.567, 12.482], [8.864, 5.668, 11.297], [4.245, 7.67, 7.895], [7.83, 5.786, 5.583], [5.166, 8.643, 10.09], [1.404, 4.589, 6.447], [6.011, 4.252, 16.377], [1.494, 9.903, 10.858], [8.938, 6.659, 6.437], [8.978, 0.225, 6.665], [5.607, 9.658, 12.38], [2.813, 1.052, 8.744], [10.157, 6.369, 10.571], [1.994, 2.083, 9.716], [1.035, 0.877, 10.282], [3.741, 6.125, 11.286], [8.157, 6.698, 12.329], [8.029, 9.513, 7.223], [4.038, 1.539, 18.499], [9.171, 1.657, 22.066], [3.924, 9.49, 20.965], [0.425, 8.051, 22.49], [5.672, 1.655, 22.067], [1.148, 5.701, 14.645], [9.171, 6.906, 22.065], [3.892, 8.4, 16.035], [2.173, 8.373, 20.673], [7.421, 9.493, 20.968], [2.173, 6.903, 22.062], [0.817, 8.691, 16.209], [0.419, 5.61, 22.432], [0.422, 4.239, 20.964], [9.057, 5.226, 18.229], [7.417, 5.613, 22.438], [2.334, 0.59, 18.354], [7.529, 6.192, 17.004], [7.424, 2.805, 22.492], [1.321, 5.512, 16.63], [5.673, 3.125, 20.677], [7.053, 1.826, 18.019], [7.424, 8.054, 22.493], [3.922, 8.051, 22.491], [7.421, 4.243, 20.966], [9.777, 5.986, 14.656], [2.218, 9.198, 14.938], [3.467, 1.634, 15.159], [8.778, 1.079, 16.17], [2.173, 3.123, 20.671], [3.92, 2.802, 22.491], [5.504, 9.375, 14.901], [7.418, 0.364, 22.441], [9.16, 0.404, 20.481], [3.894, 4.47, 18.628], [4.022, 9.439, 18.663], [0.425, 2.801, 22.49], [2.168, 0.399, 20.48], [2.075, 4.01, 17.768], [7.364, 9.575, 18.917], [3.848, 10.202, 14.16], [5.693, 0.464, 18.346], [5.396, 7.243, 17.884], [1.93, 7.402, 14.11], [2.667, 0.22, 16.443], [0.423, 9.489, 20.964], [9.171, 8.378, 20.677], [5.668, 0.402, 20.481], [0.419, 0.36, 22.434], [3.922, 4.24, 20.964], [2.169, 5.649, 20.479], [9.438, 7.248, 18.164], [8.57, 8.895, 16.101], [5.673, 6.903, 22.066], [5.666, 5.652, 20.479], [5.688, 5.217, 18.094], [7.332, 4.505, 18.949], [6.484, 7.755, 14.393], [3.923, 0.36, 22.436], [0.707, 9.657, 18.778], [5.674, 8.376, 20.677], [2.721, 3.18, 16.106], [9.16, 5.653, 20.48], [7.141, 2.656, 16.128], [7.483, 8.173, 17.518], [9.172, 3.127, 20.677], [2.173, 1.654, 22.064], [0.811, 7.87, 17.88], [3.922, 5.609, 22.435], [7.205, 10.41, 14.361], [6.079, 9.598, 16.811], [8.843, 3.569, 17.088], [9.368, 1.681, 18.339], [0.318, 4.444, 18.856], [5.39, 1.536, 15.719], [1.453, 0.684, 14.266], [7.888, 8.915, 12.598], [5.605, 1.409, 11.728], [1.117, 2.114, 18.117], [9.867, 1.913, 13.006], [8.009, 3.44, 14.364], [7.662, 5.821, 14.694]]}, "run_times": ["melt and quench of 2 cells with the learned potential PET-MAD, 64 runs (154 atoms): 1,886 to 5,614 s each on 4 vCPUs (AMD EPYC, Intel Xeon).", "r²SCAN relaxation in VASP, 127 runs (154 atoms): 874 to 3,984 s each on 16 vCPUs (AMD EPYC, Intel Xeon).", "HSE06 single point in VASP, 4 runs (154 atoms): 1,485 to 1,872 s each on 16 vCPUs (AMD EPYC, Intel Xeon)."]}